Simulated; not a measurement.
{"formula": "Ag2Mo2O7", "space_group": "P-1", "property": "point defect", "of": {"defect": "Sr on Ag's site", "site": ["Ag", "2i", 0.2266, 0.7286, 0.5428]}, "method": {"name": "HSE06 supercell at one k-point, with the atoms held where r²SCAN left them after a search in PBEsol, and corrected for its size", "program": "VASP 6.6.1, with our DFT code for the band gap and the permittivities, and pydefect 0.10.1 for the correction"}, "notes": ["Charges from +1 to −1 were calculated, in a supercell of 88 atoms whose images lie 10.0 Å apart. There, at one mean-value k-point, away from Γ, VASP relaxed eleven defect structures with PBEsol, and then, with r²SCAN, the best at each charge that the defect held. A relaxation stops, often at its first step in the second functional, once it is predicted to gain under 4 meV more in the first or 8 meV in the second, and that gain is counted. One that runs out of steps may have up to 50 meV left. The size correction (after Kumagai and Oba) uses a static permittivity of 10 to 24 by axis. Of two sites it is on the one that is lowest at a charge of +1, by 0.20 eV in PBEsol. Its other charges were started only there, and on another site its levels may differ.", "Only the nearest neighbours are listed, so longer bonds may be left out.", "In such a compound of Mo, HSE06's gap may be too wide as well as too narrow, and the levels' depths err with it.", "The remaining notes are on the crystal's structure and ground state.", "r²SCAN puts Cu's and Ag's filled d levels too high, so such a compound's gap is typically 0.8 to 1.5 eV too narrow, and can close."], "caution": "Some of these results are doubtful; see the notes after them.", "structure": {"cell": {"a": 6.07, "b": 7.523, "c": 7.672, "alpha": 111.51, "beta": 92.5, "gamma": 113.14}, "sites": [["Ag", "2i", 0.2061, 0.2135, 0.2255], ["Ag", "2i", 0.2266, 0.7286, 0.5428], ["Mo", "2i", 0.2408, 0.7295, 0.0433], ["Mo", "2i", 0.3293, 0.3247, 0.7472], ["O", "2i", 0.075, 0.3789, 0.8928], ["O", "2i", 0.1388, 0.7502, 0.8383], ["O", "2i", 0.1669, 0.0537, 0.6667], ["O", "2i", 0.2501, 0.3902, 0.5647], ["O", "2i", 0.3571, 0.6409, 0.2682], ["O", "2i", 0.374, 0.9904, 0.2174], ["O", "2i", 0.4955, 0.3347, 0.0329]], "relaxed_in": "r²SCAN", "starting_structure": "a measured one from the Crystallography Open Database"}, "values": {"host_band_gap_eV": 3.08, "stable_charges": [1, 0], "further_charges_may_be_stable": true, "transition_levels": [{"charges": "+1/0", "above_valence_band_eV": 2.61, "below_conduction_band_eV": 0.47}]}, "ground_state": {"method": "r²SCAN", "program": "our DFT code", "energy_above_hull_meV_per_atom": 0, "magnetic_order": "none"}, "notes_on_the_results": {"notes": ["VASP then ran HSE06 on two of the defect's structures and on the perfect cell, with the atoms held. Those are the states that were stable in r²SCAN or might become so, and the hybrid hasn't tested any other charge. The valence-band top is the perfect cell's highest level, moved by r²SCAN's step from its k-point to the true top, and the gap of 3.1 eV is HSE06's by our DFT code.", "As the Fermi level rises through the gap, the defect's charge goes from +1 to 0. (+1/0) lies 2.61 eV above the valence-band top and 0.47 eV below the conduction-band bottom. No negative state was found to be stable in the gap (but no starting structure put a second electron into the first one's distortion).", "Counting from the valence-band top, the study from r²SCAN's energies, in the same gap, has (+1/0) at 2.52 eV. That study's energy at a charge of 0 isn't plain r²SCAN's, whose self-interaction tends to spread a carrier. The trapped electron's energy is taken from its orbital, as calculated in the same structure without that carrier.", "At a charge of +1, it has 6 O at 2.38 to 2.56 Å, where Ag had 6 O at 2.24 to 2.67 Å. At a charge of 0, with one unpaired electron and 73% of the atoms' spin on one Mo, it has 6 O at 2.39 to 2.59 Å, where Ag had 6 O at 2.24 to 2.67 Å.", "At a charge of 0, HSE06 leaves a force of 1.1 eV/Å, net of any in the perfect cell, on an atom, so that state might gain up to some tenths of an eV by relaxing. With self-interaction taken out, the study in r²SCAN traps an electron 0.56 eV from the conduction-band bottom, at a charge of 0. Methods can differ by half an eV or more on such a carrier, even on one structure.", "At a charge of −1 the extra electrons spread widely from each of the search's usual starting structures that settled in PBEsol, whose conduction band lies too low. So four distorted starting structures were relaxed again at a k-point where that band lies 0.22 eV higher. None gave a settled structure with those electrons localised in the gap. A DX centre isn't ruled out.", "Another form of this crystal is 2 meV per atom lower, so this one may be unstable to a distortion that this supercell can't hold."], "on_the_method": {"known_error": "Twenty donors' levels were 0.13 eV from measured ones on average, but the eight deeper than 0.1 eV were 0.3 off and the worst 1.2."}}, "run_times": {"this_property": ["Our DFT code, r²SCAN single point (22 atoms, 36 k-points): 15 s on 4 vCPUs (AMD EPYC).", "Our DFT code, HSE06 single point with band energies (22 atoms, 36 k-points, bands at 2 k-points): 2.8 min on 16 vCPUs (AMD EPYC).", "Our DFT code, r²SCAN single point with band energies (22 atoms, 64 k-points, bands at 4 k-points): 10 s on 16 vCPUs (AMD EPYC).", "Our DFT code, r²SCAN DFPT Γ-point phonons, permittivity and Born charges with their ground state (22 atoms, 64 k-points, further k-points of its own for the field's response): 92 s on 16 vCPUs (AMD EPYC).", "pydefect, finite-size charge corrections, 18 runs: 2 to 5 s each on 4 vCPUs, summing to 61 s.", "Its runs, timed or not, include those on the perfect crystal, and the semilocal search for the defect's structures."]}}